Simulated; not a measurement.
{"formula": "La18Ni12O41", "space_group": "Cm", "property": "relaxed structure and formation energy", "method": {"name": "r²SCAN+U (U = 2.4 eV on Ni)", "program": "dft", "known_error": "On oxides and halides with a U in our tests, it missed measured formation enthalpies by 0.03 eV per atom and volumes by 1% on average. Its competing phases and elements may have used any of our builds. Put on one zero, their energies agreed within 0.13 meV per atom in nine of ten, but about one magnetic run in fifty ended in another state."}, "notes": ["The hull is built from a list of measured and predicted phases of these elements, in the same method. Most of those were relaxed by a learned potential and then loosely by DFT, which in a few left the potential's cell as it was.", "The energies of the metals with a U, and of O₂, F₂ and Cl₂, each have a shift that is fitted to measured formation enthalpies.", "A label such as La1 counts that element's sites, in the structure's order.", "The formation energy is relative to double hcp La, Ni's fitted energy and O₂'s fitted energy.", "In our tests on oxides of divalent Mn or Ni, the gap in r²SCAN with a U was mostly too narrow, by up to 1.8 eV.", "r²SCAN+U can choose the wrong magnetic order, or give one to a crystal that really has none."], "caution": "Some of these results are doubtful; see the notes after them.", "values": {"formation_energy_eV_per_atom": -2.821, "energy_above_hull_meV_per_atom": 17, "band_gap_eV": 0.61, "density_g_per_cm3": 6.98, "volume_Å3_per_atom": 12.93, "magnetic_order": "antiferromagnetic", "kind_of_order_is_decided_in_this_method": true, "net_moment_μB_per_formula_unit": 0.0, "dimensions_of_bonding": 3, "is_polar": true, "nearest_neighbours_Å": {"Ni–O": 1.88, "La–O": 2.33}, "neighbours": {"La1 and La5": "10 O at 2.36 to 2.91 Å [more O from 3.15 Å]", "La2 and La4": "11 O at 2.39 to 3.11 Å [more O from 3.15 Å]", "La3": "12 O (7 at 2.37 to 2.68 and 5 at 3.01 to 3.09 Å) [distorted LaO₁₂ cuboctahedron]", "La6": "11 O at 2.42 to 2.95 Å", "La7, La8 and La11": "9 O at 2.33 to 3.16 Å", "La9": "9 O (8 at 2.40 to 2.76 and 1 at 3.23 Å) and 3 Ni (1 at 3.17, 1 at 3.18 and 1 at 3.19 Å)", "La10": "8 O (6 at 2.38 to 2.61 and 2 at 2.93 to 2.95 Å) [1 more O at 3.24 Å]", "La12": "9 O (8 at 2.33 to 2.74 and 1 at 3.07 Å)", "Ni1, Ni2, Ni4 and Ni6": "6 O at 1.95 to 2.21 Å [NiO₆ octahedron, uneven bonds, angles 87 to 96°]", "Ni3": "5 O (3 at 1.88, 1 at 1.89 and 1 at 2.06 Å) [NiO₅ square pyramid]", "Ni5": "6 O at 1.90 to 2.22 Å [NiO₆ octahedron, uneven bonds]", "O1 and O5": "2 Ni at 1.98 to 1.99 Å (154 to 156° apart) and 3 La (2 at 2.36 to 2.49 and 1 at 3.01 to 3.11 Å)", "O2, O4, O10, O11, O15, O16 and O20": "2 Ni at 1.88 to 2.04 Å (157 to 177° apart) and 4 La at 2.37 to 3.04 Å", "O3": "2 Ni at 2.01 Å (159° apart) and 3 La (1 at 2.39, 1 at 2.65 and 1 at 2.84 Å)", "O6, O13, O18 and O19": "1 Ni at 2.06 to 2.22 Å and 5 La at 2.33 to 3.23 Å", "O7": "1 Ni at 2.19 Å and 4 La (2 at 2.33 to 2.43 and 2 at 2.76 to 2.82 Å)", "O8, O9, O17 and O23": "2 Ni at 1.90 to 1.99 Å (159 to 170° apart) and 4 La (2 at 2.33 to 2.50 and 2 at 2.86 to 3.09 Å)", "O12": "1 Ni at 2.19 Å and 5 La (3 at 2.36 to 2.63 and 2 at 2.95 to 3.16 Å)", "O14, O21 and O22": "2 Ni at 1.90 to 2.03 Å (165 to 172° apart) and 4 La at 2.51 to 2.71 Å"}, "shortest_distances_of_other_pairs_Å": {"La–Ni": 3.16, "La–La": 3.58, "Ni–Ni": 3.84}, "lowest_mixture_of_other_formulas": [{"formula": "La4Ni3O10", "space_group": "Cmce", "share_of_atoms": 0.479, "formation_energy_eV_per_atom": -2.717, "structure_is_from": "the Materials Project"}, {"formula": "La2O3", "space_group": "P-3m1", "share_of_atoms": 0.352, "formation_energy_eV_per_atom": -3.771, "structure_is_from": "the Materials Project"}, {"formula": "NiO", "space_group": "Fm-3m", "share_of_atoms": 0.169, "formation_energy_eV_per_atom": -1.234, "structure_is_from": "the Materials Project"}], "energy_above_that_mixture_meV_per_atom": 17}, "structure": {"cell": {"a": 12.251, "b": 20.185, "c": 7.794, "beta": 107.66}, "sites": [["La", "2a", 0, 0, 0], ["La", "2a", -0.0031, 0, 0.5209], ["La", "2a", 0.3194, 0, 0.1727], ["La", "2a", 0.318, 0, 0.6722], ["La", "2a", 0.6412, 0, 0.3472], ["La", "2a", 0.6442, 0, 0.8261], ["La", "4b", 0.1455, 0.3193, 0.3294], ["La", "4b", 0.1494, 0.319, 0.8408], ["La", "4b", 0.3108, 0.1802, 0.6582], ["La", "4b", 0.3203, 0.1796, 0.1773], ["La", "4b", 0.4781, 0.3222, -0.0086], ["La", "4b", 0.4856, 0.3227, 0.5083], ["Ni", "4b", 0.1486, 0.0966, 0.3328], ["Ni", "4b", 0.1528, 0.0988, 0.8383], ["Ni", "4b", 0.3137, 0.4, 0.1667], ["Ni", "4b", 0.3125, 0.4046, 0.6674], ["Ni", "4b", 0.4834, 0.0995, 0.5035], ["Ni", "4b", 0.4842, 0.0978, 0.001], ["O", "2a", 0.1472, 0, 0.2785], ["O", "2a", 0.1742, 0, 0.8906], ["O", "2a", 0.4554, 0, 0.9659], ["O", "2a", 0.5027, 0, 0.5323], ["O", "2a", 0.7754, 0, 0.6378], ["O", "4b", 0.0101, 0.2941, 0.0319], ["O", "4b", 0.1297, 0.2054, 0.7909], ["O", "4b", 0.1465, 0.1157, 0.0859], ["O", "4b", 0.1443, 0.3877, 0.5832], ["O", "4b", 0.1527, 0.0819, 0.5848], ["O", "4b", 0.1551, 0.418, 0.0879], ["O", "4b", 0.154, 0.2038, 0.3754], ["O", "4b", 0.3035, 0.2982, 0.1445], ["O", "4b", 0.321, 0.0917, 0.4204], ["O", "4b", 0.3116, 0.4046, 0.4063], ["O", "4b", 0.3167, 0.4141, 0.9296], ["O", "4b", 0.3203, 0.1154, 0.9209], ["O", "4b", 0.3329, 0.2984, 0.6928], ["O", "4b", 0.4626, 0.2084, 0.4705], ["O", "4b", 0.4745, 0.4072, 0.2505], ["O", "4b", 0.4847, 0.0923, 0.2583], ["O", "4b", 0.4808, 0.4155, 0.7484], ["O", "4b", 0.4836, 0.1069, 0.7469]], "relaxed_in": "r²SCAN+U (U = 2.4 eV on Ni)", "before_relaxation": {"source": "a calculated one from the Materials Project", "space_group": "Cm", "cell": {"a": 12.318, "b": 20.201, "c": 7.789, "beta": 107.44}, "sites": [["La", "2a", 0, 0, 0], ["La", "2a", 0.002, 0, 0.5313], ["La", "2a", 0.3226, 0, 0.1693], ["La", "2a", 0.3266, 0, 0.672], ["La", "2a", 0.6506, 0, 0.3584], ["La", "2a", 0.6562, 0, 0.8323], ["La", "4b", 0.1555, 0.3208, 0.3351], ["La", "4b", 0.1623, 0.3198, 0.8491], ["La", "4b", 0.32, 0.18, 0.6655], ["La", "4b", 0.3288, 0.1787, 0.1846], ["La", "4b", 0.486, 0.3208, 0.0008], ["La", "4b", 0.4939, 0.3211, 0.515], ["Ni", "4b", 0.1555, 0.0963, 0.3393], ["Ni", "4b", 0.1596, 0.099, 0.8424], ["Ni", "4b", 0.3235, 0.4029, 0.1738], ["Ni", "4b", 0.3229, 0.4033, 0.6734], ["Ni", "4b", 0.4905, 0.0991, 0.5095], ["Ni", "4b", 0.4916, 0.0969, 0.0069], ["O", "2a", 0.1427, 0, 0.2989], ["O", "2a", 0.177, 0, 0.8824], ["O", "2a", 0.4623, 0, 0.9586], ["O", "2a", 0.5124, 0, 0.5448], ["O", "2a", 0.7969, 0, 0.6309], ["O", "4b", 0.0136, 0.2946, 0.0438], ["O", "4b", 0.1405, 0.2048, 0.8047], ["O", "4b", 0.1562, 0.1089, 0.0958], ["O", "4b", 0.1562, 0.3892, 0.5908], ["O", "4b", 0.1578, 0.0856, 0.5863], ["O", "4b", 0.1595, 0.4173, 0.0943], ["O", "4b", 0.1678, 0.2049, 0.3759], ["O", "4b", 0.3093, 0.2929, 0.1397], ["O", "4b", 0.3221, 0.0891, 0.4232], ["O", "4b", 0.3244, 0.3971, 0.4148], ["O", "4b", 0.3264, 0.4174, 0.9355], ["O", "4b", 0.3295, 0.1109, 0.9272], ["O", "4b", 0.3426, 0.2952, 0.707], ["O", "4b", 0.4723, 0.2055, 0.4774], ["O", "4b", 0.487, 0.401, 0.2574], ["O", "4b", 0.4895, 0.0878, 0.2451], ["O", "4b", 0.4916, 0.4129, 0.7566], ["O", "4b", 0.4934, 0.1089, 0.7717]]}}, "notes_on_the_results": {"notes": ["DFT reaches this structure both by itself and after a learned potential has taken the relaxation's first steps. No distortion of lower symmetry was looked for, except any that an order of spins or orbitals brings, so the crystal may be unstable against one.", "Through its 8 to 12 O, each La shares faces with 3 to 6 La and 3 to 8 Ni, edges with 0 to 5 La and 0 to 4 Ni, and corners with 7 to 12 La and 0 to 1 Ni. Through their 6 O, Ni1, Ni2, Ni4 and Ni6 each share faces with 7 La, an edge with 1 La, and corners with 1 La and 5 Ni (Ni–O–Ni 154 to 177°). Through its 5 O, Ni3 shares faces with 4 La, edges with 4 La, and corners with 1 La and 4 Ni (Ni–O–Ni 160 to 177°). Through its 6 O, Ni5 shares faces with 8 La, and corners with 1 La and 5 Ni (Ni–O–Ni 162 to 172°).", "No other structure of this formula was found to lie lower.", "Against the structure on which the magnetic orders were first compared, the lowest one's relaxation shifts atoms by up to 0.09 Å.", "Occupations of the d shells' natural orbitals, out of 1 for each spin, with U = 2.4 eV on Ni: Ni1, majority 0.99 × 4, 0.94 and minority 0.99 × 3, 0.21, 0.16; Ni2, majority 0.99 × 5 and minority 0.99 × 3, 0.19, 0.17; Ni3, majority 1.00, 0.99 × 2, 0.98, 0.74 and minority 0.99 × 3, 0.30, 0.21; Ni4, majority 1.00, 0.99 × 2, 0.97, 0.95 and minority 0.99 × 3, 0.20, 0.16. Other sites are left out.", "The electrons with a U may settle in several states, and this is the lowest that a search found in this cell.", "Whether the band gap is direct is left open, since the calculated cell, of 142 atoms, is nearly 6 copies of a smaller one, whose bands it folds together."]}, "run_times": {"relaxation_and_ground_state": ["The learned potential PET-OMat, first guess at the structure, which DFT may not use (71 atoms): 15 s on 4 vCPUs (AMD EPYC).", "r²SCAN+U single point, 17 runs (71 atoms): from 2.0 min (12 k-points, spin-polarised) to 24 min (24 k-points, spin-polarised, light settings) on 4 vCPUs, summing to 1.8 h.", "r²SCAN+U single point, 13 runs (spin-polarised): from 5 s (71 atoms, 12 k-points) to 14 s (71 atoms, 108 k-points) on one H100 GPU, summing to 93 s.", "r²SCAN+U single point, 29 runs (spin-polarised): from 88 s (71 atoms, 24 k-points, light settings) to 9.3 min (142 atoms, 12 k-points, light settings) on 16 vCPUs, summing to 1.8 h.", "r²SCAN+U single point, 3 runs (spin-polarised): from 4.1 min to 7.2 min (both of those: 71 atoms, 108 k-points) on 32 vCPUs (AMD EPYC), summing to 17 min.", "r²SCAN+U search for the lowest filling of the orbitals, 2 runs (71 atoms, 5 k-points, spin-polarised, light settings): 32 to 34 min each on 4 vCPUs (Intel Xeon).", "r²SCAN+U search for the lowest filling of the orbitals (142 atoms, 3 k-points, spin-polarised, light settings): 13 s on one H100 GPU.", "r²SCAN+U relaxation, 4 runs (71 atoms, spin-polarised): from 10 s (20 k-points, 6 steps) to 30 s (45 k-points, 10 steps) on one H100 GPU, summing to 80 s.", "r²SCAN+U relaxation, 4 runs (spin-polarised): from 6.1 min (71 atoms, 24 k-points, 7 steps) to 19 min (142 atoms, 12 k-points, 7 steps) on 16 vCPUs (AMD EPYC), summing to 43 min.", "r²SCAN+U relaxation (142 atoms, 24 k-points, spin-polarised, 14 steps): 17 min on 32 vCPUs (AMD EPYC).", "r²SCAN+U single point with band energies, 2 runs (142 atoms, 24 k-points, spin-polarised): 20 min (bands at 32 k-points) and 23 min (bands at 42 k-points) on 16 vCPUs (AMD EPYC).", "r²SCAN+U single point with band energies (142 atoms, 24 k-points, bands at 10 k-points, spin-polarised): 20 s on one H100 GPU.", "Together these used 82 vCPU-hours and 3.4 min of an H100."]}}